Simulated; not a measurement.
{"formula": "FeV2O6", "space_group": "C2/m", "property": "Bader charges", "method": {"name": "r²SCAN+U (U = 2.5 eV on Fe and 1 eV on V), with Bader's analysis of the density", "program": "our DFT code", "known_error": "In our tests on over 100 crystals, our DFT code's and VASP's mean charges of an element differed by 0.01 e in the median, and by about 0.3 e at most, in perchlorates, where our DFT code's match a calculation with all the electrons."}, "notes": ["Sites are numbered by element in the order of the structure's list, and are given only where an element's atoms differ by 0.05 e or more.", "A Bader charge is not an oxidation state: in a salt it's usually smaller, and in an alloy it also counts how the atoms share the space.", "Our own script averages the atoms' charges, and gives any maximum of the density on a bond between two like atoms of a non-metal or metalloid to those atoms.", "The remaining notes are on the crystal's structure and ground state.", "In our tests on oxides, the gap in r²SCAN with a U missed measured ones by 0.5 eV on average, and was about as often too wide as too narrow.", "r²SCAN+U can choose the wrong magnetic order, or give one to a crystal that really has none."], "caution": "The crystal's structure or ground state is in some doubt; see the notes after the results.", "values": {"mean_charges_e": {"Fe": 1.57, "V": 2.34, "O": -1.04}, "charges_of_unlike_sites_e": {"O1": -1.01, "O2": -1.12, "O3": -1.0}, "mean_basin_volumes_Å3": {"Fe": 9.7, "V": 6.7, "O": 13.1}}, "structure": {"cell": {"a": 9.302, "b": 3.493, "c": 6.699, "beta": 110.43}, "sites": [["Fe", "2a", 0, 0, 0], ["V", "4i", 0.1973, 0, 0.6592], ["O", "4i", 0.0398, 0, 0.7256], ["O", "4i", 0.3049, 0, 0.4327], ["O", "4i", 0.3466, 0, 0.886]], "relaxed_in": "r²SCAN+U (U = 2.5 eV on Fe and 1 eV on V)", "starting_structure": "a calculated one from the Alexandria database"}, "ground_state": {"method": "r²SCAN+U", "program": "our DFT code", "energy_above_hull_meV_per_atom": 13, "magnetic_order": "antiferromagnetic", "kind_of_order_is_decided_in_this_method": false}, "notes_on_the_results": {"notes": ["The remaining notes are on the crystal's structure and ground state.", "The magnetic order is undecided, since the lowest states are too close to rank with confidence."]}, "run_times": {"this_property": ["Our DFT code, r²SCAN+U single point with Bader charges (18 atoms, 242 k-points, spin-polarised): 34 s on 16 vCPUs (AMD EPYC)."]}}